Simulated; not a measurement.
{"formula": "PrO(NO3)", "space_group": "Aem2", "property": "relaxed structure and formation energy", "method": {"name": "r²SCAN+rVV10", "program": "our DFT code", "known_error": "On layered crystals in our tests, it missed measured formation enthalpies by 0.08 eV per atom and volumes by 1.9% on average. Its competing phases and elements may have used any of our builds. Put on one zero, their energies agreed within 0.13 meV per atom in nine of ten, but about one magnetic run in fifty ended in another state."}, "notes": ["A learned potential took the relaxation's first steps, and DFT finished it. No distortion of lower symmetry was looked for, except any that an order of spins or orbitals brings, so the crystal may be unstable against one.", "The hull is built from a list of measured and predicted phases of these elements, in the same method. Most of those were relaxed by a learned potential and then loosely by DFT, which in a few left the potential's cell as it was.", "A label such as O1 counts that element's sites, in the structure's order.", "The formation energy is relative to double hcp Pr, N₂ molecules and O₂ molecules.", "Pr is calculated as trivalent, with its 4f electrons held in the core, so their moment and levels are left out. Its PAW file is pslibrary's, regenerated with an added f projector that was set by agreement with VASP.", "Holding 4f in the core leaves false steps in formation energy from one lanthanide to the next. In our tests against measurement, and relative to La₂O₃, the sesquioxides in plain r²SCAN are bound too weakly by 0.4 eV for each Pr, 0.25 for Nd and 0.1 for Sm, and too strongly by up to 0.1 for Tb to Er and 0.2 for Tm. Gd's and Lu's, with 4f in the valence, are 0.15 and 0.2 too weak on that scale. The steps are smaller in alloys. The energy above the hull mostly cancels these steps. A frozen 4f shell overstates the lanthanides' contraction. In our r²SCAN tests against measured cells, insulators' volumes were typically 2% too large with Pr or Nd and 1 to 2% too small with Dy to Tm, against 0.5% too large with Y, La or Lu. Pr's filled 4f level can really lie above the anions' bands, and narrow the gap greatly. Pr₂O₃'s measured optical gap is 3.9 eV (quoted by Boust et al., arXiv:2110.00400), while in our test HSE06 gave 5.3 with Pr's 4f shell frozen.", "The gap in r²SCAN+rVV10 is usually too narrow, unless a real 4f level lies inside it."], "values": {"formation_energy_eV_per_atom": -1.795, "energy_above_hull_meV_per_atom": 37, "band_gap_eV": 3.48, "gap_is_direct": false, "least_direct_gap_eV": 3.5, "density_g_per_cm3": 4.63, "volume_Å3_per_atom": 13.08, "magnetic_order_without_4f_moments": "none", "dimensions_of_bonding": 2, "is_polar": true, "nearest_neighbours_Å": {"N–O": 1.2, "Pr–O": 2.35}, "neighbours": {"Pr": "8 O at 2.35 to 2.69 Å [distorted PrO₈ cube]", "N": "3 O (1 at 1.20 and 2 at 1.28 Å)", "O1": "4 Pr (2 at 2.35 and 2 at 2.41 Å)", "O2": "1 N at 1.20 Å", "O3": "1 N at 1.28 Å and 2 Pr at 2.62 and 2.69 Å"}, "shortest_distances_of_other_pairs_Å": {"Pr–Pr": 3.77}, "lowest_mixture_of_other_formulas": [{"formula": "Pr(NO3)3", "space_group": "P2_1/c", "share_of_atoms": 0.722, "formation_energy_eV_per_atom": -1.069, "structure_is_by_analogy": true}, {"formula": "Pr2O3", "space_group": "P-3m1", "share_of_atoms": 0.278, "formation_energy_eV_per_atom": -3.606, "structure_is_from": "the Materials Project"}], "energy_above_that_mixture_meV_per_atom": -21}, "structure": {"cell": {"a": 9.339, "b": 5.772, "c": 5.826}, "sites": [["Pr", "4c", 0.13, 0.25, 0], ["N", "4c", 0.3592, 0.25, 0.3952], ["O", "4a", 0, 0, 0.2413], ["O", "4c", 0.4614, 0.25, 0.5188], ["O", "8d", 0.2999, 0.0631, 0.3228]], "relaxed_in": "r²SCAN+rVV10", "before_relaxation": {"source": "a calculated one, made by putting other elements into a structure from the Materials Project or the Crystallography Open Database and relaxing it with the learned potential PET-OMat", "space_group": "Aem2", "cell": {"a": 10.325, "b": 5.769, "c": 5.902}, "sites": [["Pr", "4c", 0.1173, 0.25, 0], ["N", "4c", 0.3324, 0.25, 0.3767], ["O", "4a", 0, 0, 0.2399], ["O", "4c", 0.4282, 0.25, 0.4951], ["O", "8d", 0.276, 0.0606, 0.3075]]}}, "notes_on_the_results": {"notes": ["Through its 8 O, Pr shares edges with 8 Pr and 1 N, and corners with 2 N. Through its 3 O, N shares an edge with 1 Pr, and corners with 2 Pr.", "The strongest bonds, judged by their lengths, form layers, and the shortest contact between those is N–O at 2.76 Å.", "The crystal lies 37 meV per atom above another structure of this formula, one built by analogy with a form of YNO₄, in space group Pcca. That structure has a formation energy of −1.832 eV per atom and 12.5 Å³ per atom, and is listed with 24 atoms in its primitive cell. On its own mesh of k-points, that structure's gap is 3.3 eV in r²SCAN+rVV10.", "No moments survive from a start with parallel spins.", "The band gap is indirect, from a point near k = (0.46, 0, 0.57) to the zone-boundary point k = (0.5, 0, 1). The least direct gap lies at the zone-boundary point k = (0.5, 0, 1). Here k is in the reciprocal axes of the conventional cell."]}, "run_times": {"relaxation_and_ground_state": ["The learned potential PET-OMat, first guess at the structure, which DFT may not use (12 atoms): 14 s on 4 vCPUs (AMD EPYC).", "Our DFT code, r²SCAN+rVV10 single point (12 atoms, 64 k-points, spin-polarised): 9 s on 4 vCPUs (Intel Xeon 6975P-C).", "Our DFT code, r²SCAN+rVV10 relaxation, 2 runs (12 atoms, 64 k-points): 9 s (2 steps) and 14 s (11 steps) on 4 vCPUs.", "Our DFT code, r²SCAN+rVV10 relaxation (12 atoms, 256 k-points, 2 steps): 36 s on 16 vCPUs (Intel Xeon).", "Our DFT code, r²SCAN+rVV10 single point with band energies (12 atoms, 64 k-points, bands at 79 k-points): 7 s on 16 vCPUs (Intel Xeon).", "Our DFT code, r²SCAN+rVV10 single point with band energies, 2 runs (12 atoms, 64 k-points): 14 s (bands at 22 k-points) and 19 s (bands at 28 k-points) on 4 vCPUs (Intel Xeon).", "Together these used 17 vCPU-minutes."]}}